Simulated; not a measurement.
{"formula": "BiGaO3", "space_group": "P2_1/c", "property": "refractive index and optical absorption", "method": {"name": "r²SCAN by independent particles, moved to HSE06's gap, without excitons, local fields, phonons or spin–orbit coupling", "program": "dft", "known_error": "In our tests on 54 crystals with direct gaps over 1.2 eV, it missed the refractive index measured below the gap by 3% on average, while Abbe numbers were about a quarter too high, and absorption near the edge was often only half the measured."}, "notes": ["If p, d or f levels of Bi form a band edge, spin–orbit coupling mixes them, which can brighten a weak or forbidden transition, though not one that parity forbids, and can shrink the spread between polarisations.", "The onsets share the error of HSE06's gap. In our tests on 56 compounds of Tl, Pb or Bi, HSE06 without spin–orbit coupling missed the measured gap by 0.5 eV on average, and was usually too wide.", "Coordinates of k are in the reciprocal axes of the conventional cell.", "The remaining notes are on the crystal's structure and ground state.", "With spin–orbit coupling a gap in r²SCAN is usually too narrow, so it needn't be nearer the real one than the gap without."], "caution": "Some of these results are doubtful; see the notes after them.", "structure": {"cell": {"a": 7.29, "b": 5.192, "c": 8.456, "beta": 116.82}, "sites": [["Bi", "4e", 0.2073, 0.2255, 0.1151], ["Ga", "4e", 0.4, 0.7411, 0.485], ["O", "4e", 0.1462, 0.6293, 0.4669], ["O", "4e", 0.3239, 0.0815, 0.3893], ["O", "4e", 0.4812, 0.5512, 0.3365]], "relaxed_in": "r²SCAN", "starting_structure": "a calculated one from the Alexandria database"}, "values": {"refractive_index_at_long_wavelengths": 2.13, "electronic_permittivity": 4.54, "refractive_index_at_589_nm": 2.2, "refractive_index_at_589_nm_by_polarisation": {"along b": 2.15, "along c": 2.17, "perpendicular to the bc plane": 2.27}, "birefringence_at_long_wavelengths": 0.095, "birefringence_at_589_nm": 0.113, "abbe_number": 23, "onset_of_direct_absorption_at_1_per_μm_eV": 4.4, "onset_above_band_gap_eV": 0.1, "onset_of_direct_absorption_at_10_per_μm_eV": 4.6, "direct_absorption_at_589_nm_per_μm": 0, "efficiency_of_an_ideal_solar_cell_0.5_μm_thick_by_direct_absorption_percent": 0.0}, "ground_state": {"method": "r²SCAN", "program": "dft", "energy_above_hull_meV_per_atom": 65, "magnetic_order": "none"}, "notes_on_the_results": {"notes": ["Every transition is moved up by 0.69 eV, which makes the least direct gap 4.39 eV, as in HSE06. The band gap in HSE06 is 4.30 eV, and without phonons nothing is absorbed between the two.", "The transition across r²SCAN's least direct gap, at a point near k = (0.43, 0, −0.17), is weak: its Kane energy 2|p|²/m is 0.54 eV, as a mean over polarisations. The first transition at that point whose mean Kane energy is 1 eV or more lies 0.84 eV higher.", "Some polarisation reaches 1 per μm at 4.39 eV, and at 4.50 eV all of them do, a spread of 0.11 eV. The first polarisation lies at 46° from a and the last at 26° from c, 83° apart.", "Up to 11 eV, the mean ε₂, smoothed by 0.1 eV, has a peak of 6.6 at 6.8 eV.", "Spin–orbit coupling, which is left out, narrows the least direct gap by 0.27 eV, and may move the onsets by as much.", "The remaining notes are on the crystal's structure and ground state.", "Another structure of this formula, a measured one (COD 4002370) in space group Pcca, lies 49 meV per atom below the crystal.", "Without spin–orbit coupling, a wide gap in r²SCAN of an oxide of Bi is typically within about 10% of the measured edge of absorption."]}, "run_times": {"this_property": ["HSE06 single point with band energies (20 atoms, 24 k-points, bands at 8 k-points): 25 s on 16 vCPUs (AMD EPYC).", "r²SCAN single point with independent-particle optics (20 atoms, 72 k-points, 36-point k-mesh for the optics, 153 bands, k·p interpolation between the k-points): 82 s on 4 vCPUs (AMD EPYC).", "r²SCAN single point with independent-particle optics (20 atoms, 72 k-points, 1 k-point for the optics, 36 empty bands): 30 s on 4 vCPUs (AMD EPYC).", "Together these used 14 vCPU-minutes."]}}